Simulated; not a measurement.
{"formula": "Cu2ZrTe3", "space_group": "C2/m", "property": "doping limits", "method": {"name": "r²SCAN+rVV10 supercells of the charged native defects, at one k-point, corrected for their size, and set against HSE06's band edges", "program": "VASP 6.6.1, with our DFT code for the band edges and the permittivity, and pydefect 0.10.1 for the correction", "known_error": "Where two crystals' limits differed by 0.75 eV or more, the one with the lower value had reached the higher measured carrier density in 26 of 26 p-type pairs, mostly against three oxides, and 36 of 47 n-type ones, and in wide gaps the limits can be too hopeful by 0.7 eV or more."}, "notes": ["A limit is the Fermi level at which the first of these native defects costs nothing, and says nothing of whether a dopant dissolves or is shallow.", "The remaining notes are on the crystal's structure and ground state.", "r²SCAN+rVV10 puts Cu's and Ag's filled d levels too high, so such a compound's gap is typically 0.6 to 1.1 eV too narrow, and can close."], "structure": {"cell": {"a": 20.375, "b": 4.062, "c": 7.289, "beta": 98.83}, "sites": [["Cu", "4i", 0.0487, 0, 0.1482], ["Cu", "4i", 0.2857, 0, 0.576], ["Zr", "4i", 0.3539, 0, 0.9493], ["Te", "4i", 0.079, 0, 0.8171], ["Te", "4i", 0.2499, 0, 0.2204], ["Te", "4i", 0.4154, 0, 0.6372]], "relaxed_in": "r²SCAN+rVV10", "starting_structure": "a calculated one from the Materials Project"}, "values": {"host_band_gap_eV": 0.3, "p_type_limit_above_valence_band_eV": -0.68, "n_type_limit_below_conduction_band_eV": -0.02, "growth_for_these_limits": "the best for each doping"}, "ground_state": {"method": "r²SCAN+rVV10", "program": "our DFT code", "energy_above_hull_meV_per_atom": 0, "magnetic_order": "none"}, "notes_on_the_results": {"notes": ["The limits are from vacancies of Cu, Zr and Te; interstitial Cu, Zr and Te; the antisites Te on Cu, Te on Zr, Cu on Te, Zr on Te, Zr on Cu and Cu on Zr. Net charges are in brackets, with any spin. With its electrons paired, each is taken at its usual charges, or, if it has none, at growing charges of both signs, up to one that is too great for it, and beyond 4 only as far as its ions' full charges lead. Unpaired electrons are tried where one of those states has a level for them. A listed state needn't be the defect's stable one anywhere in the gap, and at a high charge may include carriers that the host traps beside it. The supercell has 48 atoms, and its images lie 10.9 Å apart. There, at one mean-value k-point, away from Γ, VASP relaxed 110 defect structures with PBEsol, and then, with r²SCAN+rVV10, each defect's best at each charge that it held. A relaxation stops, often at its first step in the second functional, once it is predicted to gain under 4 meV more in the first or 8 meV in the second, and that gain is counted. One that runs out of steps may have up to 50 meV left. The size correction (after Kumagai and Oba) uses a static permittivity of 11 to 21 by axis, from our DFT code's perturbation theory with r²SCAN. That functional gives this crystal next to no gap, so the permittivity is a rough one, from a coarse k-mesh that avoids the points of high symmetry, and with the response to a field in HSE06.", "Aligned by the mean electrostatic potential, HSE06's valence-band top lies 0.29 eV below r²SCAN+rVV10's, and its conduction-band bottom 0.02 eV above r²SCAN+rVV10's, whose bands overlap by 0.01 eV with the supercell's settings. Since its bands meet or nearly do, r²SCAN+rVV10's edges needn't be the same states as HSE06's, so whatever rests on them is rough. Spin–orbit coupling is left out, and may narrow that gap by up to a few tenths of an eV. The chemical potentials are bounded by the crystal's competing phases, calculated in our DFT code with r²SCAN+rVV10 at 0 K. Any lower form of its own formula is ignored.", "p-type limit: −0.68 eV, counted from the valence-band top into the gap, and so inside the band. Only with the Fermi level there would interstitial Cu (+) cost nothing. This is in the growth that favours p-type doping most, with chemical potentials, counted from the elements at 0 K, of −0.12 eV for Cu, −3.15 eV for Zr and −0.06 eV for Te, in equilibrium with solid ZrTe₃ from the Materials Project and solid ZrTe₅ from the Materials Project.", "In that growth, with the Fermi level at the valence-band top, the formation energies, in the order in which the donors would pin it, are 0.68 eV for interstitial Cu (+), 3.27 eV for interstitial Zr (4+), 2.88 eV for interstitial Zr (3+, spin 1/2), 3.28 eV for Zr on Cu (3+), 2.90 eV for Zr on Cu (2+, spin 1/2), 2.93 eV for the Te vacancy (2+), 9.02 eV for Zr on Te (6+), 6.17 eV for Zr on Te (4+), 3.09 eV for interstitial Zr (2+), 5.91 eV for Zr on Te (3+, spin 1/2), 2.08 eV for Te on Cu (+), 5.73 eV for Zr on Te (2+), 3.07 eV for the Te vacancy (+, spin 1/2), 3.24 eV for Cu on Te (+) and 5.70 eV for Zr on Te (+, spin 1/2). Where a defect costs more at a greater charge, by these energies it never takes that charge with the Fermi level in the gap. Interstitial Cu (+) has 4 Te at 2.64 to 2.73 Å and 2 Cu at 2.87 Å.", "n-type limit: −0.02 eV, counted from the conduction-band bottom into the gap, and so inside the band. Only with the Fermi level there would the Cu vacancy (−) cost nothing. By HSE06's edges that is too near the edge to tell whether n-type doping is hindered. This is in the growth that favours n-type doping most, with chemical potentials, counted from the elements at 0 K, of 0.00 eV for Cu, −2.99 eV for Zr and −0.19 eV for Te, in equilibrium with elemental Cu and solid Cu₇Te₄ from OQMD.", "In that growth, with the Fermi level at the conduction-band bottom, the formation energies, in the order in which the acceptors would pin it, are 0.02 eV for the Cu vacancy (−), 1.00 eV for Cu on Zr (3−), 1.42 eV for the Zr vacancy (3−, spin 1/2), 0.95 eV for Cu on Zr (2−, spin 1/2), 2.15 eV for the Zr vacancy (4−), 1.14 eV for the Zr vacancy (2−), 4.32 eV for Cu on Te (3−), 3.66 eV for Cu on Te (2−, spin 1/2), 2.00 eV for the Zr vacancy (−, spin 1/2), 4.17 eV for interstitial Te (2−), 4.22 eV for the Te vacancy (2−), 9.39 eV for Zr on Te (4−), 8.38 eV for Zr on Te (3−, spin 1/2), 3.17 eV for Cu on Te (−), 3.44 eV for the Te vacancy (−, spin 1/2), 7.15 eV for Zr on Te (2−) and 6.56 eV for Zr on Te (−, spin 1/2). Where a defect costs more at a greater charge, by these energies it never takes that charge with the Fermi level in the gap. Around the Cu vacancy (−), its 4 nearest Te (at first 2.58 to 2.68 Å away) move about 0.05 Å inwards, its 2 nearest Cu (at first 2.64 Å away) move by under 0.05 Å on average, and its nearest Zr (at first 2.86 Å away) moves about 0.05 Å inwards.", "Te on Cu (3+), Te on Cu (2+), Te on Zr (2+), Te on Zr (+), Cu on Te (3+), Cu on Te (2+) and Zr on Te (5+) are left out, since each doesn't hold that charge here, and takes electrons from the valence band or from distant atoms. Interstitial Te (−), Te on Zr (2−) and Te on Zr (−) are left out, since each doesn't hold that charge here, and gives electrons to the conduction band or to distant atoms. Whether a defect holds a charge was tested only in PBEsol or r²SCAN, so a state that is left out might be held with the Fermi level between r²SCAN's band edge and HSE06's. The p-type limit lies beyond r²SCAN's own band edge, so such a state could pin the Fermi level sooner. A hole or an electron in a wide orbital that is made of a band's own states is taken to move with that band's edge from r²SCAN to HSE06. The formation energies above include that change, which is 0.04 eV for interstitial Zr (2+), 0.57 eV for Zr on Te (6+), 0.04 eV for the Te vacancy (2−), 0.86 eV for the Zr vacancy (−, spin 1/2), 0.04 eV for interstitial Te (2−), 0.04 eV for Cu on Te (3−), 0.02 eV for Cu on Te (2−, spin 1/2), 0.29 eV for Cu on Zr (2−, spin 1/2), 0.04 eV for Zr on Te (2−), 0.08 eV for Zr on Te (4−) and 0.06 eV for Zr on Te (3−, spin 1/2)."]}, "run_times": {"this_property": ["Our DFT code, r²SCAN single point (12 atoms, 36 k-points): 10 s on 4 vCPUs (AMD EPYC).", "Our DFT code, r²SCAN single point (12 atoms, 360 k-points): 16 s on 16 vCPUs (AMD EPYC).", "Our DFT code, r²SCAN single point with band energies, 3 runs (12 atoms, 160 k-points): from 10 s (bands at 21 k-points) to 22 s (bands at 233 k-points) on 16 vCPUs (AMD EPYC), summing to 43 s.", "Our DFT code, r²SCAN single point with band energies (12 atoms, 80 k-points, bands at 4 k-points): 20 s on 4 vCPUs (AMD EPYC).", "Our DFT code, HSE06 single point with band energies, 4 runs (12 atoms, 64 k-points): from 6.2 min (bands at 3 k-points) to 8.2 min (bands at 11 k-points) on 16 vCPUs (AMD EPYC), summing to 30 min.", "Our DFT code, HSE06 single point (12 atoms, 64 k-points): 3.6 min on 16 vCPUs (AMD EPYC).", "Our DFT code, r²SCAN DFPT permittivity and Born charges with their ground state, stopped by an error (12 atoms, 36 k-points): 4.5 min on 16 vCPUs (AMD EPYC).", "Our DFT code, HSE06 DFPT permittivity and Born charges with their ground state (12 atoms, 36 k-points): 46 min on 32 vCPUs (AMD EPYC).", "Our DFT code, r²SCAN DFPT Γ-point phonons with their ground state (12 atoms, 36 k-points): 19 min on 16 vCPUs (AMD EPYC).", "pydefect, finite-size charge corrections, 144 runs: 2 to 6 s each on 4 vCPUs (AMD EPYC), summing to 6.2 min.", "Its runs, timed or not, include those on the perfect crystal, and any on an element, but not those behind its hull of competing phases."]}}